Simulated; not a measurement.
{"formula": "Cs2SiAs2", "space_group": "Ibam", "property": "Bader charges", "method": {"name": "r²SCAN+rVV10, with Bader's analysis of the density", "program": "our DFT code", "known_error": "In our tests on over 100 crystals, our DFT code's and VASP's mean charges of an element differed by 0.01 e in the median, and by about 0.3 e at most, in perchlorates, where our DFT code's match a calculation with all the electrons."}, "notes": ["A Bader charge is not an oxidation state: in a salt it's usually smaller, and in an alloy it also counts how the atoms share the space.", "Our own script averages the atoms' charges, and gives any maximum of the density on a bond between two like atoms of a non-metal or metalloid to those atoms.", "The remaining notes are on the crystal's structure and ground state.", "The gap in r²SCAN+rVV10 is typically 20 to 30% too narrow, by our tests."], "structure": {"cell": {"a": 7.54, "b": 14.451, "c": 6.415}, "sites": [["Cs", "8j", 0.163, 0.3531, 0], ["Si", "4a", 0, 0, 0.25], ["As", "8j", 0.1564, 0.0911, 0]], "relaxed_in": "r²SCAN+rVV10", "starting_structure": "a measured one from the Crystallography Open Database"}, "values": {"mean_charges_e": {"Cs": 0.73, "Si": 1.06, "As": -1.26}, "mean_basin_volumes_Å3": {"Cs": 40.4, "Si": 13.8, "As": 40.1}}, "ground_state": {"method": "r²SCAN+rVV10", "program": "our DFT code", "energy_above_hull_meV_per_atom": 0, "magnetic_order": "none"}, "run_times": {"this_property": ["Our DFT code, r²SCAN+rVV10 single point with Bader charges (10 atoms, 120 k-points): 28 s on 4 vCPUs (AMD EPYC)."]}}